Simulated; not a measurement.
{"formula": "C30H26I2N6Pd", "space_group": "P-1", "property": "relaxed structure and formation energy", "method": {"name": "r²SCAN+rVV10", "program": "dft", "known_error": "On molecular and organic crystals with hydrogen in our tests, none with a Hubbard U, it put 14 formation energies 0.1 eV per atom below their measured enthalpies, and made volumes 5% too small, on average. Its competing phases and elements may have used any of our builds. Put on one zero, their energies agreed within 0.13 meV per atom in nine of ten, but about one magnetic run in fifty ended in another state."}, "notes": ["The values with spin–orbit coupling rest on a further run, with no atom moved. All the others leave it out.", "The hull is built from a list of measured and predicted phases of these elements, in the same method. Most of those were relaxed by a learned potential and then loosely by DFT, which in a few left the potential's cell as it was.", "In our tests the cohesive energies of 22 transition metals missed by 0.4 eV per atom on average, and a compound carries its elements' errors in proportion.", "The formation energy leaves out zero-point energy, which matters with so much hydrogen.", "The cohesive energy is relative to free atoms, and not to free molecules.", "An organic compound can lie far above the hull and still keep, since its bonds change only over high barriers.", "The groups are judged by their atoms' distances, and leave out bonds to metals.", "A label such as N1 counts that element's sites, in the structure's order.", "Our list of phases has no other structure of this formula, so none was compared.", "In a crystal of molecules, the gap in r²SCAN+rVV10 was typically 35 to 45% narrower than by G₀W₀ in our tests.", "With spin–orbit coupling a gap in r²SCAN+rVV10 is usually too narrow, so it needn't be nearer the real one than the gap without."], "caution": "Some of these results are doubtful; see the notes after them.", "structure": {"cell": {"a": 8.725, "b": 9.518, "c": 9.416, "alpha": 104.42, "beta": 88, "gamma": 114.4}, "sites": [["N", "2i", 0.2756, 0.3214, 0.1608], ["N", "2i", 0.2997, 0.4922, 0.0496], ["N", "2i", 0.362, 0.4757, 0.166], ["H", "2i", 0.0371, 0.0927, 0.7447], ["H", "2i", 0.0504, 0.4464, 0.3241], ["H", "2i", 0.0976, 0.5795, 0.899], ["H", "2i", 0.1186, 0.9337, 0.4813], ["H", "2i", 0.1655, 0.7061, 0.518], ["H", "2i", 0.2602, 0.4477, 0.4394], ["H", "2i", 0.2972, 0.7166, 0.0735], ["H", "2i", 0.3505, 0.3841, 0.6524], ["H", "2i", 0.3754, 0.6425, 0.9082], ["H", "2i", 0.3835, 0.0925, 0.1449], ["H", "2i", 0.4623, 0.1789, 0.613], ["H", "2i", 0.4997, 0.7141, 0.0791], ["H", "2i", 0.5222, 0.9682, 0.6415], ["Pd", "1a", 0, 0, 0], ["C", "2i", 0.0153, 0.1926, 0.7302], ["C", "2i", 0.0346, 0.5494, 0.3102], ["C", "2i", 0.0531, 0.4663, 0.8171], ["C", "2i", 0.0721, 0.8219, 0.3968], ["C", "2i", 0.0806, 0.3378, 0.8388], ["C", "2i", 0.098, 0.6935, 0.4177], ["C", "2i", 0.159, 0.2355, 0.0435], ["C", "2i", 0.1754, 0.3522, 0.9702], ["C", "2i", 0.3046, 0.3546, 0.4229], ["C", "2i", 0.3157, 0.2725, 0.2815], ["C", "2i", 0.3566, 0.3193, 0.5419], ["C", "2i", 0.3724, 0.6517, 0.0256], ["C", "2i", 0.3761, 0.1551, 0.2563], ["C", "2i", 0.42, 0.2043, 0.5192], ["C", "2i", 0.4287, 0.1219, 0.3768], ["I", "2i", 0.2232, 0.9229, 0.8438]], "relaxed_in": "r²SCAN+rVV10", "before_relaxation": {"source": "a measured one from the Crystallography Open Database", "space_group": "P-1", "cell": {"a": 9.091, "b": 9.648, "c": 9.738, "alpha": 100.78, "beta": 90.53, "gamma": 116.37}, "sites": [["N", "2i", 0.2761, 0.3169, 0.1532], ["N", "2i", 0.2983, 0.4918, 0.0505], ["N", "2i", 0.3606, 0.4709, 0.159], ["H", "2i", 0.0467, 0.1227, 0.7471], ["H", "2i", 0.062, 0.4731, 0.3231], ["H", "2i", 0.0851, 0.5546, 0.8847], ["H", "2i", 0.0984, 0.8982, 0.4582], ["H", "2i", 0.1453, 0.6921, 0.491], ["H", "2i", 0.2466, 0.3821, 0.4135], ["H", "2i", 0.302, 0.703, 0.0681], ["H", "2i", 0.343, 0.3182, 0.6044], ["H", "2i", 0.3766, 0.6555, 0.9334], ["H", "2i", 0.4087, 0.1285, 0.1533], ["H", "2i", 0.4585, 0.1473, 0.5604], ["H", "2i", 0.4788, 0.7135, 0.0811], ["H", "2i", 0.4997, 0.9359, 0.6577], ["Pd", "1a", 0, 0, 0], ["C", "2i", 0.0262, 0.2062, 0.735], ["C", "2i", 0.0391, 0.5546, 0.3091], ["C", "2i", 0.0488, 0.4616, 0.8165], ["C", "2i", 0.0602, 0.8064, 0.3883], ["C", "2i", 0.0822, 0.3412, 0.8406], ["C", "2i", 0.0891, 0.6838, 0.4072], ["C", "2i", 0.1579, 0.2344, 0.0386], ["C", "2i", 0.1724, 0.352, 0.9685], ["C", "2i", 0.2989, 0.318, 0.3984], ["C", "2i", 0.3214, 0.2622, 0.2655], ["C", "2i", 0.354, 0.278, 0.5128], ["C", "2i", 0.3701, 0.655, 0.0316], ["C", "2i", 0.394, 0.1678, 0.2442], ["C", "2i", 0.4254, 0.179, 0.4864], ["C", "2i", 0.4475, 0.1282, 0.3578], ["I", "2i", 0.2071, 0.9312, 0.8526]]}}, "values": {"formation_energy_eV_per_atom": 0.036, "energy_above_hull_meV_per_atom": 247, "cohesive_energy_eV_per_atom": 5.01, "band_gap_eV": 2.71, "gap_is_direct": false, "least_direct_gap_eV": 2.74, "density_g_per_cm3": 2.01, "volume_Å3_per_atom": 10.58, "magnetic_order": "none", "formation_energy_with_spin_orbit_eV_per_atom": 0.036, "band_gap_with_spin_orbit_eV": 2.56, "least_direct_gap_with_spin_orbit_eV": 2.59, "covalent_groups_of_non_metals_per_formula_unit": {"C15H13N3": 2}, "dimensions_of_bonding": 0, "is_polar": false, "nearest_neighbours_Å": {"H–C": 1.08, "N–N": 1.31, "N–C": 1.37, "C–C": 1.39, "Pd–C": 2.03, "Pd–I": 2.63}, "neighbours": {"N1 and N2": "1 N at 1.31 to 1.33 Å and 2 C at 1.37 to 1.46 Å", "N3": "2 N at 1.31 and 1.33 Å (104° apart)", "H1, H2, H3, H4, H5, H6, H7, H8, H9, H10, H11, H12 and H13": "1 C at 1.08 to 1.09 Å", "Pd": "2 C at 2.03 Å (180° apart) and 2 I at 2.63 Å [PdC₂I₂ square]", "C1, C2, C3, C4, C6, C9, C11, C13, C14 and C15": "1 H at 1.08 Å and 2 C at 1.39 to 1.40 Å (C–C–C 118 to 121°)", "C5": "3 C (2 at 1.40 and 1 at 1.46 Å)", "C7": "1 N at 1.37 Å, 1 C at 1.40 Å (N–C–C 102°) and 1 Pd at 2.03 Å", "C8 and C10": "1 N at 1.37 to 1.43 Å and 2 C at 1.39 to 1.46 Å", "C12": "3 H at 1.09 Å and 1 N at 1.46 Å", "I": "1 Pd at 2.63 Å"}, "lowest_mixture_of_other_formulas": [{"formula": "C", "share_of_atoms": 0.439}, {"formula": "NH3", "space_group": "P2_13", "share_of_atoms": 0.246, "formation_energy_eV_per_atom": -0.365, "structure_is_from": "the Materials Project"}, {"formula": "NH4I", "space_group": "P4/nmm", "share_of_atoms": 0.185, "formation_energy_eV_per_atom": -0.499, "structure_is_from": "the Materials Project"}, {"formula": "CH4", "space_group": "I-43m", "share_of_atoms": 0.115, "formation_energy_eV_per_atom": -0.258, "structure_is_from": "the Materials Project"}, {"formula": "Pd", "share_of_atoms": 0.015}], "energy_above_that_mixture_meV_per_atom": 247}, "measured": ["Measured at 298 K: a = 9.091 Å, b = 9.648 Å, c = 9.738 Å, α = 100.78°, β = 90.53° and γ = 116.37° (Sureshbabu et al., Dalton transactions, 2014; COD 7031193). The relaxed volume is 8.0% smaller. In the measured cell, the relaxed fractional coordinates put the farthest atom 0.69 Å from its measured place. One C atom's 2 nearest C in the measured crystal lie at a mean of 1.35 Å, and in the relaxed one the same atoms lie at a mean of 1.39 Å. One N atom's nearest N in the measured crystal lies at 1.28 Å, and in the relaxed one those two lie 1.31 Å apart. Either the calculation or the measurement may be at fault, since published coordinates are often much less sure than the cell."], "notes_on_the_results": {"notes": ["DFT reaches this structure both by itself and after a learned potential has taken the relaxation's first steps. No distortion of lower symmetry was looked for, except any that an order of spins or orbitals brings, so the crystal may be unstable against one.", "The crystal's relaxation moved far from the starting structure.", "Its volume ends 8% smaller than in the measured structure from which it began. The calculation leaves out thermal and zero-point expansion.", "The strongest bonds, judged by their lengths, form separate PdC₃₀N₆H₂₆I₂ groups, and the shortest contact between those is H–H at 2.15 Å. Between atoms other than H it is C–C at 3.23 Å.", "The formation energy is relative to N₂ molecules, H₂ molecules, fcc Pd (ferromagnetic in r²SCAN+rVV10, unlike the real metal; the moments lower that metal by about 10 meV per Pd atom), graphite and solid I₂.", "No moments survive from a start with parallel spins.", "The band gap is indirect, from the zone-boundary point k = (0.5, 0, −0.5) to a point near k = (0.2, 0.45, −0.2). The least direct gap lies at the zone-boundary point k = (0.5, −0.5, 0.5). Here k is in the reciprocal axes of the conventional cell."]}, "run_times": {"relaxation_and_ground_state": ["The learned potential PET-MAD, first guess at the structure, which DFT may not use (65 atoms): 50 s on 4 vCPUs (Intel Xeon).", "r²SCAN+rVV10 single point, 3 runs (65 atoms): from 8 s (12 k-points) to 33 s (18 k-points, spin-polarised) on 16 vCPUs, summing to 60 s.", "r²SCAN+rVV10 relaxation, 5 runs (65 atoms): from 12 s (12 k-points, 2 steps) to 65 s (18 k-points, 16 steps) on 16 vCPUs (Intel Xeon), summing to 2.6 min.", "r²SCAN+rVV10 single point with band energies, 3 runs (65 atoms, 18 k-points): from 25 s (bands at 15 k-points) to 38 s (bands at 67 k-points) on 16 vCPUs (Intel Xeon), summing to 99 s.", "r²SCAN+rVV10+SOC single point with band energies, 2 runs (65 atoms, 12 k-points): 41 s (with a search for the band edges over many further k-points) and 50 s (bands at 14 k-points) on 16 vCPUs (Intel Xeon).", "Together these used 1.9 vCPU-hours."]}}